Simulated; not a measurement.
{"formula": "Ag2Al2Te3S", "space_group": "C2", "property": "band gap", "method": {"name": "HSE06, without phonons or spin–orbit coupling, but for the values that name the coupling", "program": "dft", "known_error": "In our tests on 80 compounds of Cu or Ag, HSE06 missed the measured gap by 0.35 eV on average, and was usually too narrow."}, "notes": ["The change that spin–orbit coupling makes to the gap is from HSE06 made self-consistent with it."], "structure": {"cell": {"a": 12.931, "b": 6.255, "c": 6.118, "beta": 116.77}, "sites": [["Ag", "4c", 0.112, 0, 0.8308], ["Al", "4c", 0.1183, 0.4649, 0.385], ["Te", "2a", 0, 0.7033, 0], ["Te", "4c", 0.2475, 0.2208, 0.2634], ["S", "2b", 0, 0.2753, 0.5]], "relaxed_in": "r²SCAN+rVV10", "starting_structure": "a calculated one, made by putting other elements into a structure from the Materials Project or the Crystallography Open Database and relaxing it with the learned potential PET-OMat"}, "values": {"band_gap_eV": 2.16, "gap_type": "direct", "valence_top_at": "Γ", "conduction_bottom_at": "Γ", "least_direct_gap_eV": 2.16, "band_gap_with_spin_orbit_eV": 2.03, "least_direct_gap_with_spin_orbit_eV": 2.03}, "ground_state": {"method": "r²SCAN+rVV10", "program": "dft", "energy_above_hull_meV_per_atom": 37, "band_gap_eV": 1.7, "band_gap_with_spin_orbit_eV": 1.61, "magnetic_order": "none"}, "run_times": {"this_property": ["HSE06 single point with band energies (8 atoms, 50 k-points, bands at 4 k-points): 72 s on 16 vCPUs (AMD EPYC).", "HSE06 single point (8 atoms, 16 k-points): 20 s on 16 vCPUs (AMD EPYC).", "HSE06+SOC single point (8 atoms, 16 k-points): 53 s on 16 vCPUs (AMD EPYC).", "Together these used 39 vCPU-minutes."]}}